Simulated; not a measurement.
{"formula": "Hf3ZrC4", "space_group": "Pm-3m", "property": "electric field gradients and quadrupole couplings", "method": {"name": "r²SCAN", "program": "dft", "known_error": "In our tests on 74 crystals, 83 quadrupole couplings of various elements lay typically 10% from the measured ones, and within 25% four times in five, though small ones can be far off."}, "notes": ["The gradients are for atoms at rest. Vzz is the tensor's principal value of largest size. A coupling is the size of eQVzz/h, for the isotope's tabulated quadrupole moment Q (Stone, IAEA, INDC(NDS)-0833, 2021). A site's number counts its element's sites in the structure's order.", "Spin–orbit coupling is left out, which can move the gradients at and beside Hf. In our tests it moved some heavy elements' by next to nothing, and Bi's in Bi₂Se₃ by over half."], "caution": "Some of these results are doubtful; see the notes after them.", "structure": {"cell": {"a": 4.658}, "sites": [["Hf", "3c", 0, 0.5, 0.5], ["Zr", "1a", 0, 0, 0], ["C", "1b", 0.5, 0.5, 0.5], ["C", "3d", 0.5, 0, 0]], "relaxed_in": "r²SCAN", "starting_structure": "a calculated one from the Alexandria database"}, "values": {"sites": {"Hf": {"Vzz_1e21_V_per_m2": 0.33, "asymmetry": 0.0, "Vzz_axis": "along ⟨100⟩ (towards a neighbouring C)", "isotope": "177Hf", "quadrupole_coupling_size_MHz": 27.2, "highest_NQR_line_MHz": 5.83}, "Zr": {"Vzz_1e21_V_per_m2": 0.0}, "C1": {"Vzz_1e21_V_per_m2": 0.0}, "C2": {"Vzz_1e21_V_per_m2": 0.05, "asymmetry": 0.0}}}, "ground_state": {"method": "r²SCAN", "program": "dft", "energy_above_hull_meV_per_atom": 4, "magnetic_order": "none"}, "notes_on_the_results": {"notes": ["At Hf, a coarser mesh of k-points changes the gradient by 13%.", "Among the atoms of Hf, Vzz lies along 3 different directions.", "At C2, a coarser mesh of k-points may change the gradient by up to a quarter, or by 0.04 × 10²¹ V/m² where it is small."]}, "run_times": {"this_property": ["r²SCAN single point with electric field gradients, 2 runs (8 atoms): 10 s (4,000 k-points) and 15 s (2,048 k-points) on 4 vCPUs (AMD EPYC)."]}}